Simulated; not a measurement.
{"formula": "Rb2TaI2Br4", "space_group": "Fmmm", "property": "relaxed structure and formation energy", "method": {"name": "r²SCAN+rVV10", "program": "dft"}, "notes": ["The values with spin–orbit coupling rest on a further run, with no atom moved and the spins started along c. All the others leave it out.", "The hull is built from a list of measured and predicted phases of these elements, in the same method. Most of those were relaxed by a learned potential and then loosely by DFT, which in a few left the potential's cell as it was.", "In our tests the cohesive energies of 22 transition metals missed by 0.4 eV per atom on average, and a compound carries its elements' errors in proportion.", "A label such as Br1 counts that element's sites, in the structure's order.", "The formation energy is relative to bcc Rb, bcc Ta, solid I₂ and solid Br₂.", "Our list of phases has no other structure of this formula, so none was compared.", "Its gap is called direct or indirect in the zone of the magnetic cell, which is twice as large as the crystal's primitive cell and folds its bands.", "Without a U, the gap in r²SCAN+rVV10 of a compound with moments on an open d shell can be several times too narrow.", "The magnetic orders were compared without spin–orbit coupling, which is strong on Ta, and can change which is lowest.", "r²SCAN+rVV10 can choose the wrong magnetic order, or give one to a crystal that really has none."], "structure": {"cell": {"a": 10.167, "b": 11.055, "c": 11.286}, "sites": [["Rb", "8f", 0.25, 0.25, 0.25], ["Ta", "4a", 0, 0, 0], ["I", "8i", 0, 0, 0.2495], ["Br", "8g", 0.2476, 0, 0], ["Br", "8h", 0, 0.2348, 0]], "relaxed_in": "r²SCAN+rVV10", "before_relaxation": {"source": "a calculated one, made by putting other elements into a structure from the Materials Project or the Crystallography Open Database and relaxing it with the learned potential PET-OMat", "space_group": "Fmmm", "cell": {"a": 10.917, "b": 11.225, "c": 11.348}, "sites": [["Rb", "8f", 0.25, 0.25, 0.25], ["Ta", "4a", 0, 0, 0], ["I", "8i", 0, 0, 0.2485], ["Br", "8g", 0.2345, 0, 0], ["Br", "8h", 0, 0.2302, 0]]}}, "values": {"formation_energy_eV_per_atom": -1.357, "energy_above_hull_meV_per_atom": 3, "cohesive_energy_eV_per_atom": 3.45, "band_gap_eV": 0.37, "gap_is_direct": true, "least_direct_gap_eV": 0.37, "density_g_per_cm3": 4.85, "volume_Å3_per_atom": 35.24, "magnetic_order": "antiferromagnetic", "kind_of_order_is_decided_in_this_method": true, "net_moment_μB_per_formula_unit": 0.0, "formation_energy_with_spin_orbit_eV_per_atom": -1.351, "band_gap_with_spin_orbit_eV": 0.37, "dimensions_of_bonding": 3, "is_polar": false, "nearest_neighbours_Å": {"Ta–Br": 2.52, "Ta–I": 2.82, "Rb–I": 3.75}, "neighbours": {"Rb": "4 I at 3.75 Å and 8 Br (4 at 3.80 and 4 at 3.95 Å) [RbI₄Br₈ cuboctahedron]", "Ta": "4 Br (2 at 2.52 and 2 at 2.60 Å) and 2 I at 2.82 Å [TaBr₄I₂ octahedron]", "I": "1 Ta at 2.82 Å and 4 Rb at 3.75 Å", "Br1": "1 Ta at 2.52 Å and 4 Rb at 3.95 Å", "Br2": "1 Ta at 2.60 Å and 4 Rb at 3.80 Å"}, "lowest_mixture_of_other_formulas": [{"formula": "RbTaBr6", "space_group": "C2/c", "share_of_atoms": 0.426, "formation_energy_eV_per_atom": -1.334, "structure_is_from": "OQMD"}, {"formula": "RbI", "space_group": "Fm-3m", "share_of_atoms": 0.25, "formation_energy_eV_per_atom": -1.71, "structure_is_from": "the Materials Project"}, {"formula": "Rb2Ta3Br9", "space_group": "C2/m", "share_of_atoms": 0.194, "formation_energy_eV_per_atom": -1.317, "structure_is_from": "Alexandria"}, {"formula": "RbTaI6", "space_group": "C2/c", "share_of_atoms": 0.13, "formation_energy_eV_per_atom": -0.835, "structure_is_by_analogy": true}], "energy_above_that_mixture_meV_per_atom": 3}, "notes_on_the_results": {"notes": ["DFT reaches this structure both by itself and after a learned potential has taken the relaxation's first steps. No distortion of lower symmetry was looked for, except any that an order of spins or orbitals brings, so the crystal may be unstable against one.", "Spin–orbit coupling changes the gap by at most a third, and on average narrows the direct gaps by under a third of the least one, so the bands are taken not to be inverted by it."], "on_the_method": {"known_error": "On compounds with a large volume per atom in our tests, it missed measured formation enthalpies by 0.06 eV per atom and volumes by 1.7% on average. Its competing phases and elements may have used any of our builds. Put on one zero, their energies agreed within 0.13 meV per atom in nine of ten, but about one magnetic run in fifty ended in another state."}}, "run_times": {"relaxation_and_ground_state": ["The learned potential PET-MAD, first guess at the structure, which DFT may not use (9 atoms): 15 s on 4 vCPUs (AMD EPYC).", "r²SCAN+rVV10 single point, 5 runs (9 atoms): from 11 s (4×4×4 k-mesh, light settings) to 20 s (4×4×4 k-mesh, spin-polarised, light settings) on 4 vCPUs (Intel Xeon), summing to 75 s.", "r²SCAN+rVV10 single point, 9 runs (spin-polarised): from 7 s (9 atoms, 128 k-points) to 18 s (18 atoms, 32 k-points, light settings) on 16 vCPUs, summing to 1.7 min.", "r²SCAN+rVV10 relaxation, 6 runs (spin-polarised): from 9 s (9 atoms, 3×3×3 k-mesh, 2 steps) to 22 s (9 atoms, 5×5×5 k-mesh, 8 steps) on 16 vCPUs, summing to 88 s.", "r²SCAN+rVV10 single point with band energies, 3 runs (18 atoms, spin-polarised): from 16 s (32 k-points, bands at 9 k-points) to 55 s (64 k-points, bands at 58 k-points) on 16 vCPUs, summing to 90 s.", "r²SCAN+rVV10+SOC single point with band energies, 2 runs (18 atoms, 32 k-points): 37 s (bands at 9 k-points) and 1.7 min (with a search for the band edges over many further k-points) on 16 vCPUs (Intel Xeon).", "Together these used 1.9 vCPU-hours."]}}